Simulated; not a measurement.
{"formula": "SnTa2O6", "space_group": "C2/c", "property": "point defect", "of": {"defect": "interstitial H"}, "method": {"name": "HSE06 supercell at one k-point, with the atoms held where r²SCAN left them after a search in PBEsol, and corrected for its size", "program": "VASP 6.6.1, with our DFT code for the band gap and the permittivities, and pydefect 0.10.1 for the correction", "known_error": "Hydrogen's levels were 0.09 eV from measured ones on average in eight semiconductors, though in wide gaps it came out deep where a shallow state is also seen."}, "notes": ["Charges from +1 to −1 were calculated, in a supercell of 72 atoms whose images lie 10.4 Å apart. There, at one mean-value k-point, away from Γ, VASP relaxed twelve defect structures with PBEsol, and then, with r²SCAN, the best at each charge that the defect held. A relaxation stops, often at its first step in the second functional, once it is predicted to gain under 4 meV more in the first or 8 meV in the second, and that gain is counted. One that runs out of steps may have up to 50 meV left. The size correction (after Kumagai and Oba) uses a static permittivity of 21 to 123 by axis.", "Only its likeliest places were calculated, so a lower one may have been missed. Only the nearest neighbours are listed, so longer bonds may be left out.", "In such a compound of Ta, HSE06's gap may be too wide as well as too narrow, and the levels' depths err with it.", "The remaining notes are on the crystal's structure and ground state.", "The gap in r²SCAN is typically 20 to 30% too narrow, by our tests."], "values": {"host_band_gap_eV": 3.03, "stable_charges": [1, -1], "transition_levels": [{"charges": "+1/-1", "above_valence_band_eV": 2.48, "below_conduction_band_eV": 0.55}]}, "structure": {"cell": {"a": 17.264, "b": 4.87, "c": 5.556, "beta": 91.38}, "sites": [["Sn", "4e", 0, 0.2289, 0.25], ["Ta", "8f", 0.1699, 0.2434, 0.6635], ["O", "8f", 0.073, 0.08, 0.5945], ["O", "8f", 0.1442, 0.4594, 0.928], ["O", "8f", 0.2188, 0.062, 0.3515]], "relaxed_in": "r²SCAN", "starting_structure": "a calculated one from the Materials Project"}, "ground_state": {"method": "r²SCAN", "program": "our DFT code", "energy_above_hull_meV_per_atom": 0, "magnetic_order": "none"}, "notes_on_the_results": {"notes": ["VASP then ran HSE06 on four of the defect's structures and on the perfect cell, with the atoms held. Those are the states that were stable in r²SCAN or might become so, and the hybrid hasn't tested any other charge. The valence-band top is the perfect cell's highest level, moved by r²SCAN's step from its k-point to the true top, and the gap of 3.0 eV is HSE06's by our DFT code. These values leave out spin–orbit coupling, which narrows the ground state's gap by 0.05 eV.", "As the Fermi level rises through the gap, the defect's charge goes from +1 to −1. (+1/−1) lies 2.48 eV above the valence-band top and 0.55 eV below the conduction-band bottom. It takes more than one electron at once (negative U), and there the charge 0 lies 0.54 eV higher by a hydrogen-like estimate.", "Counting from the valence-band top, the study from r²SCAN's energies, in the same gap, has (+1/−1) at 2.39 eV.", "At a charge of +1, it has 1 O at 1.02 Å. At a charge of −1, it has 1 Ta at 1.75 Å and 1 O at 2.11 Å, and one O atom has moved 0.7 Å away from it.", "The remaining notes are on the crystal's structure and ground state.", "The crystal's relaxation began in space group Cc with 18 atoms in the primitive cell, and ended within 0.03 Å of the higher symmetry of space group C2/c."]}, "run_times": {"this_property": ["Our DFT code, r²SCAN single point (18 atoms, 36 k-points): 8 s on 4 vCPUs (AMD EPYC).", "Our DFT code, HSE06 single point with band energies (18 atoms, 36 k-points, bands at 3 k-points): 67 s on 16 vCPUs (AMD EPYC).", "Our DFT code, r²SCAN single point with band energies (18 atoms, 100 k-points, bands at 4 k-points): 13 s on 4 vCPUs (AMD EPYC).", "Our DFT code, r²SCAN DFPT Γ-point phonons, permittivity and Born charges with their ground state (18 atoms, 72 k-points, further k-points of its own for the field's response): 49 s on 16 vCPUs (AMD EPYC).", "pydefect, finite-size charge corrections, 17 runs: 2 to 4 s each on 4 vCPUs (AMD EPYC), summing to 52 s.", "Its runs, timed or not, include those on the perfect crystal, and the semilocal search for the defect's structures."]}}